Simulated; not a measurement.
{"formula": "BaCo2(PO4)2·H2O", "space_group": "C2", "property": "magnetic ordering temperature, exchange couplings and magnons", "method": {"name": "r²SCAN+U (U = 2.3 eV on Co) fit to collinear orders' energies, with a classical Monte Carlo", "program": "The DFT code and UppASD 6.0.2", "known_error": "On oxides and fluorides with a U it was mostly too low, and came within a quarter of the measured ordering temperature for 7 of 9 in our first test but only 1 of 11 in a second, where it gave 0.1 to 2 times the measured one, and it was far too high for a ferromagnetic iodide."}, "notes": ["The couplings are from the energies of collinear orders, with the relaxed crystal held. 15 runs were made, in cells of up to 32 atoms. The k-meshes have 24 to 48 points.", "The magnons are from linear spin-wave theory without anisotropy.", "The Curie–Weiss temperature is much rougher than an ordering temperature, and can have the wrong sign where couplings compete.", "A coupling's neighbours are the number of such pairs that an atom of its first site has, on average.", "With the same couplings, quantum spins S would have mean-field and Curie–Weiss temperatures (S + 1)/S times as large as these classical ones.", "With a U the couplings and magnons may still be too strong. Classical spins order too low, which can hide that in the temperature.", "The remaining notes are on the crystal's structure and ground state.", "In our tests on oxides, the gap in r²SCAN with a U missed measured ones by 0.5 eV on average, and was about as often too wide as too narrow.", "r²SCAN+U can choose the wrong magnetic order, or give one to a crystal that really has none."], "caution": "Some of these results are doubtful; see the notes after them.", "values": {"neel_temperature_K": 7.1, "mean_field_temperature_K": 25, "curie_weiss_temperature_K": -31, "model_keeps_the_order": true, "magnon_bandwidth_meV": 4.7, "fastest_magnon_speed_km_per_s": 1.7, "slowest_magnon_speed_km_per_s": 0.25, "mean_spins_with_what_they_induce_μB": {"Co": 3.0}, "chief_couplings": [{"pair": "Co–Co", "distance_Å": 3.82, "neighbours": 2, "spins": "opposed", "J_meV": -3.12}, {"pair": "Co–Co", "distance_Å": 3.89, "neighbours": 1, "spins": "parallel", "J_meV": -0.64}, {"pair": "Co–Co", "distance_Å": 4.89, "neighbours": 2, "spins": "parallel", "J_meV": -0.09}, {"pair": "Co–Co", "distance_Å": 5.23, "neighbours": 2, "spins": "opposed", "J_meV": -0.36}, {"pair": "Co–Co", "distance_Å": 5.23, "neighbours": 2, "spins": "opposed", "J_meV": -0.19}, {"pair": "Co–Co", "distance_Å": 6.25, "neighbours": 2, "spins": "parallel", "J_meV": 0.01}, {"pair": "Co–Co", "distance_Å": 6.5, "neighbours": 2, "spins": "parallel", "J_meV": 0.01}]}, "structure": {"cell": {"a": 9.245, "b": 4.891, "c": 8.328, "beta": 91.85}, "sites": [["Ba", "2a", 0, 0, 0], ["Co", "4c", 0.1675, 0.4405, 0.6475], ["H", "4c", 0.0592, 0.0552, 0.4339], ["P", "4c", 0.1544, 0.5079, 0.2613], ["O", "2b", 0, 0.1713, 0.5], ["O", "4c", 0.0058, 0.5589, 0.7908], ["O", "4c", 0.1794, 0.1986, 0.2546], ["O", "4c", 0.1829, 0.6327, 0.4319], ["O", "4c", 0.2444, 0.1678, 0.8466]], "relaxed_in": "r²SCAN+U (U = 2.3 eV on Co)", "starting_structure": "a calculated one from the Materials Project"}, "ground_state": {"method": "r²SCAN+U", "program": "dft", "energy_above_hull_meV_per_atom": 6, "magnetic_order": "antiferromagnetic"}, "notes_on_the_results": {"notes": ["They are fitted to E = −Σ J e·e over pairs of unit vectors, so a positive J favours parallel spins. There are 7 couplings, out to 6.5 Å, which take in those of longer bonds. The fit misses the energies by 0.00 meV per spin, where those energies span 7.3 meV per spin.", "All of one atom's couplings add up to: Co +6.55 meV. In such a sum each counts as positive where it favours this order. In the model, parallel spins lie 7.3 meV per spin above this order, with the structure held.", "In the model this order is stable against every small turn, so no spiral, canting or other order lies lower.", "In one direction its order has next to no stiffness, since its layers or chains are hardly coupled or since couplings cancel, and a lone layer or chain of such spins never quite orders. So the Monte Carlo's figure is only an estimate: the temperature at which the order spreads across the finite sample that was simulated, or across one of its layers. Whether and where the real crystal orders would depend on its anisotropy and on quantum fluctuations, which are left out."]}, "run_times": {"this_property": ["r²SCAN+U single point, 13 runs (32 atoms, 24 k-points, spin-polarised): 12 to 32 s each on 16 vCPUs (AMD EPYC), summing to 4.4 min.", "r²SCAN+U single point, 2 runs (16 atoms, 48 k-points, spin-polarised): 32 to 41 s each on 4 vCPUs (AMD EPYC).", "UppASD, classical Heisenberg Monte Carlo temperature scan with the model's ground state and spin waves (4 spins and 26 couplings per cell, supercells of some thousands of spins): 17 s on 16 vCPUs (Intel Xeon).", "Together these used 80 vCPU-minutes."]}}